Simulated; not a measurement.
{"what": "the N 1s, Hf 4f, In 3d and O 1s XPS lines at a defect", "defect": "a vacancy of O", "passivant": "N", "place": "0.2 Å into the amorphous HfO₂ from interface 1, amorphous InGa₃Zn₂O₈ under amorphous HfO₂", "stack": "amorphous HfO₂ on amorphous InGa₃Zn₂O₈", "series": ["XPS lines: the passivants of one O vacancy (at O113, a vacancy of O) in a stack of amorphous HfO₂ on amorphous InGa₃Zn₂O₈, by the passivant", "XPS lines: N at the O vacancy of amorphous HfO₂ in a stack of amorphous HfO₂ on amorphous InGa₃Zn₂O₈, by its depth at interface 1, amorphous InGa₃Zn₂O₈ under amorphous HfO₂"], "model": "The clean cell has 260 atoms and is 11.0 × 11.0 Å in the plane. It repeats 14 Å of amorphous InGa₃Zn₂O₈ and 12 Å of amorphous HfO₂, with no vacuum. The periodic stack has 14 Å of amorphous InGa₃Zn₂O₈ and 12 Å of amorphous HfO₂, with two abrupt interfaces and no hydrogen. Both glasses were melted and quenched together, with walls to keep their cations from mixing, on the learned potential NEP89, and then annealed on the learned potential PET-MAD, while a restraint kept the layers from polarising along the normal. This one was chosen from 8 that r²SCAN relaxed, by their energies, gaps, built-in fields and odd coordinations. It was quenched as InGaZnO₄, and Ga then replaced half of the In, evenly in depth and on the sites with fewer neighbours. r²SCAN aged it by keeping whichever of 601 local disturbances lowered it, and relaxed its atoms and its period at a fixed area. The glass rearranged on that replacement, with atoms moving by up to 2.3 Å, so a site may have other neighbours than in the InGaZnO₄ stack. It is one model of many possible local structures.", "method": "XPS binding energies by ΔSCF in VASP 6.6.1, with plane waves to 420 eV and PAW potentials, in the screened hybrid HSE06, the meta-GGA r²SCAN and the GGA PBEsol, each self-consistent. A binding energy is the total energy with one core electron taken from one atom, less the ground state's, with the atoms held. The valence electrons relax about the hole. The hole is spherical and has no spin, and the other core electrons are frozen, so there are no multiplets, spin–orbit splittings, satellites or widths. The structures were relaxed beforehand in our DFT code's HSE06. The runs have the one k-point (¼, ¼, ¼). The electron leaves the cell, and the hole's periodic images are removed by this study's own solution of Komsa and Pasquarello's model, with the layers' calculated optical permittivities. That leaves a lone hole at its nearest interface, with the thick layer on each side going on for ever, and with any layer of under 8.5 Å between them as it is. No layer has free carriers. The defect has the lowest form that a search found near its site, from starts that were built by rule or proposed by learned potentials. It's named as it was built, and its bonds show what it became. Only a few of the added and near atoms have a hole. Most near ones were picked for a bond to an added atom or for the largest change of their potential in our DFT code, so they aren't typical. Each charge has the spin that a search for lower electronic states found in our DFT code, and keeps it with the hole. Of the charges that stayed at the defect, those given are up to three that HSE06 has lowest as the Fermi level crosses the upper half of the gap of amorphous InGa₃Zn₂O₈, with the one at its top, and the neutral one of a bare O vacancy. None under −4 was tried, and those over +4 only for some impurities and added protons. The defect's own images are removed by that model too, with static permittivities, and its cell is lined up with the clean stack at the far atoms. The PAW files are Ga_d, Hf_sv_GW, In_d, N, O and Zn. VASP's warning from BRMIX comes once, as a charged cell's run starts from neutral atoms' densities, and is harmless there. Where mixing didn't settle, a run went on by direct minimisation, and any error from FEXCP is that first try's.", "known_errors": "Against measurements, this study's HSE06 values (r²SCAN's at metals) were off on average by 0.32 eV (28.4%) in 55 shifts of atoms at interfaces or defects (with the right sign in 50 of the 51 of 0.3 eV or more), 0.33 eV (12.1%) in 16 shifts between layers (with the right sign in 16 of the 16 of 0.3 eV or more) and 0.42 eV (42% of a typical shift of 1 eV) in 38 lines counted from another element's or from a metal's Fermi level. Our marks are 25% with nine right signs in ten for each of the first two groups, and 0.5 eV for the third. By those, the first misses. Without GeO₂'s values, whose miss led us to change Ge's PAW file, the first group was 0.29 eV (26.6%) off, and the first misses. 49 more measured values have no calculated one. A measured peak's assignment to a bonding is itself often inferred, and some were measured on another shell, as Ga's and Ge's 3d. Of the shifts in the first two groups, In's 2 were 0.20 eV (41%) off, too small; O's 12 were 0.50 eV (32.1%) off. As a test of the frozen core, HSE06's shifts between gas molecules were set against all-electron ΔSCF in PySCF: N 1s was, on average over 5 shifts, 0.07 eV (2%) off; Hf 4f was, on average over 3 shifts, 0.29 eV (21%) too large; In 3d was, in one shift, within 0.01 eV (1%); O 1s was, on average over 15 shifts, 0.02 eV (1%) off. In r²SCAN, a cell of twice the area moved six shifts in three clean stacks by up to 0.04 eV (4% of a shift of 1 eV), and a 4 × 4 mesh of k-points by up to 0.01. A shift between two layers includes this model's interface dipole. Its error can only be judged from the band offsets, which have the functional's own error too. Over this study's defects the size checks average 0.02, 0.03 and 0.07 eV at charges 0, ±1 and ±2 (about 9, 3 and 6% of the initial-state changes), though far-reaching forms have none. At ±3 and ±4, where few have one, the correction for the defect's images averages 0.4 eV (25%). No higher charge has one, so those are the least sure. ", "notes": ["With the defect in charge +5, O91 lies 1.5 Å from its own site in the clean stack; N261 lies 2.6 Å from the site of O113, on which it was put; 47 bonds beyond the defect's own atoms have formed or broken, so the changes include a rearrangement of the stack. ", "With the defect in charge +4, Hf144 lies 1.3 Å from its own site in the clean stack; O91 lies 1.8 Å from its own site in the clean stack; N261 lies 2.8 Å from the site of O113, on which it was put; 49 bonds beyond the defect's own atoms have formed or broken, so the changes include a rearrangement of the stack.", "With the defect in charge +3, Hf144 lies 1.5 Å from its own site in the clean stack; 39 bonds beyond the defect's own atoms have formed or broken, so the changes include a rearrangement of the stack.", "An unpaired electron splits the lines of the atoms that it lies on, and the values are of the mean.", "No value is given where it wasn't run, as r²SCAN's hole had drawn electrons into an empty level. That is so in HSE06 for N261 in charge +5, O91 in charge +5, N261 in charge +4, N261 in charge +3 and O91 in charge +3.", "No value is given where the hole pulls an empty level under the filled ones, and draws electrons into it, which sudden photoemission need not do. That is so in r²SCAN and PBEsol for N261 in charge +5, O91 in charge +5, N261 in charge +4, O91 in charge +4, N261 in charge +3 and O91 in charge +3, and in PBEsol for In23 in charge +3."], "conventions": "A shift is positive where the binding energy is higher, and counts from a layer's mean line in the clean stack: Hf 4f and O 1s from that of the amorphous HfO₂ and In 3d and O 1s from that of the amorphous InGa₃Zn₂O₈. A mean line is that of the layer's regular inner atoms, with their mean initial state and the mean screening of up to three of them. A shift's initial-state part is that of the core's Kohn–Sham level in the ground state, and its final-state part is the rest, which comes from how the hole is screened. Where both layers have an element, each atom's shift counts from the layer in which it lies. No shift between the two layers is given, since this model's interface dipole is probably far from a real stack's. Each binding energy is calculated as a difference from the same line in a gas, and put on an absolute scale by the measured N 1s at 405.56 eV in NH₃ (as given in Huang, J. Chem. Theory Comput., 20, 7990, 2024) and O 1s at 539.9 eV in H₂O (as given in Huang, J. Chem. Theory Comput., 20, 7990, 2024). A shift uses no measured value. The valence edge of amorphous InGa₃Zn₂O₈ is its bulk's, at the layer's middle in the clean stack, in each functional's own bands, and a crystal's includes spin–orbit coupling. Its distance from this cell's last filled level is our DFT code's, with r²SCAN's for PBEsol. A measurement from the Fermi level is higher by that level's height over the edge. An IAO charge is an atom's charge in our DFT code's intrinsic atomic orbitals, in HSE06, without the hole. Atoms keep their numbers in the clean stack. A depth counts from the plane that divides two layers, which an interface's own atoms can lie on either side of. Interface 1 is amorphous InGa₃Zn₂O₈ under amorphous HfO₂. Interface 2 is amorphous InGa₃Zn₂O₈ over amorphous HfO₂. Added atoms follow the last. A change is an atom's binding energy with the defect, less its own in the clean stack. Places in Å count from the defect's centre, with z across the layers. In the model of the images the defect is three Gaussian charges of either sign, at that centre and 4 Å above and below it, which add up to its own and are fitted to the far atoms' levels.", "mean_lines_of_the_clean_stack": [{"line": "In 3d", "layer": "amorphous InGa₃Zn₂O₈", "inner_atoms": 5, "of_which_a_hole_counts_in_the_mean": 3, "shift_eV": "the zero", "In 3d binding energy from the valence edge of amorphous InGa₃Zn₂O₈, less that of gaseous InCl₃ from the vacuum, eV": {"HSE06": -11.18, "r²SCAN": -10.41, "PBEsol": -10.19}, "standard_deviation_of_their_initial_state_shifts_in_PBEsol_eV": 0.11, "slope_of_the_layer's_initial_state_shifts_along_z_in_PBEsol_eV_per_nm": 0.4, "part of the line that is screening by the other layers, in the continuum model, eV": -0.01}, {"line": "O 1s", "layer": "amorphous InGa₃Zn₂O₈", "inner_atoms": 45, "of_which_a_hole_counts_in_the_mean": 3, "shift_eV": "the zero", "O 1s binding energy from the valence edge of amorphous InGa₃Zn₂O₈, eV": {"HSE06": 528.02, "r²SCAN": 528.84, "PBEsol": 529.15}, "standard_deviation_of_their_initial_state_shifts_in_PBEsol_eV": 0.37, "slope_of_the_layer's_initial_state_shifts_along_z_in_PBEsol_eV_per_nm": 0.4, "part of the line that is screening by the other layers, in the continuum model, eV": -0.01}, {"line": "Hf 4f", "layer": "amorphous HfO₂", "inner_atoms": 20, "of_which_a_hole_counts_in_the_mean": 3, "shift_eV": "the zero", "Hf 4f binding energy on a scale that puts the mean O 1s line of the amorphous HfO₂ at 531 eV, less that of gaseous HfF₄ from the vacuum, eV": {"HSE06": -7.89, "r²SCAN": -7.83, "PBEsol": -7.97}, "standard_deviation_of_their_initial_state_shifts_in_PBEsol_eV": 0.17, "slope_of_the_layer's_initial_state_shifts_along_z_in_PBEsol_eV_per_nm": 0.06, "part of the line that is screening by the other layers, in the continuum model, eV": 0.01}, {"line": "O 1s", "layer": "amorphous HfO₂", "inner_atoms": 43, "of_which_a_hole_counts_in_the_mean": 3, "shift_eV": "the zero", "standard_deviation_of_their_initial_state_shifts_in_PBEsol_eV": 0.21, "slope_of_the_layer's_initial_state_shifts_along_z_in_PBEsol_eV_per_nm": 0.06, "part of the line that is screening by the other layers, in the continuum model, eV": 0.01}], "the_same_atoms_in_the_clean_stack": [{"atom": "Hf144", "place": "0.2 Å into the amorphous HfO₂ from interface 1", "bonds_angstrom": {"O113": 2.034, "O237": 2.05, "O128": 2.059, "O91": 2.139, "O193": 2.145, "O212": 2.206, "O195": 2.276}, "iao_charge": 1.48, "Hf 4f shift, eV": {"HSE06": -0.48, "r²SCAN": -0.45, "PBEsol": -0.47}, "parts_of_PBEsol's_shift_eV": {"initial_state": -0.49, "final_state": 0.02}}, {"atom": "In23", "place": "1.6 Å into the amorphous InGa₃Zn₂O₈ from interface 1", "bonds_angstrom": {"O259": 2.135, "O113": 2.143, "O114": 2.229, "O90": 2.234, "O196": 2.369, "O91": 2.444}, "iao_charge": 1.18, "In 3d shift, eV": {"HSE06": 0.03, "r²SCAN": 0.05, "PBEsol": -0.01}, "parts_of_PBEsol's_shift_eV": {"initial_state": 0.08, "final_state": -0.09}}, {"atom": "O91", "place": "0.3 Å into the amorphous InGa₃Zn₂O₈ from interface 1", "bonds_angstrom": {"Hf147": 1.957, "Hf144": 2.139, "Ga2": 2.298, "In23": 2.444}, "iao_charge": -0.76, "O 1s shift, eV": {"HSE06": -0.98, "r²SCAN": -0.95, "PBEsol": -0.9}, "parts_of_PBEsol's_shift_eV": {"initial_state": -0.9, "final_state": 0.0}}], "with_the_defect": [{"charge": "+5", "net_spin_moment_mu_B": 0, "Fermi levels at which our DFT code's HSE06 has it lowest of the charges that stayed at the defect, in eV over the valence edge of amorphous InGa₃Zn₂O₈ where that layer comes nearest, in a gap of 2.86 eV": [0.0], "place": "0.3 Å into the amorphous InGa₃Zn₂O₈ from interface 1", "new_bonds_angstrom": {"Ga15–O76": 1.91, "Ga15–O250": 2.2, "Ga21–O237": 2.04, "In23–O79": 2.12, "In28–O257": 2.29, "Zn42–O69": 1.98, "Zn55–O84": 2.04, "Zn55–O229": 2.1, "Zn57–O117": 2.06, "Zn58–O63": 2.0, "Zn60–O237": 1.86, "O64–Hf173": 2.14, "O73–Hf164": 2.4, "O89–Hf174": 2.35, "O91–N261": 1.21, "O136–Hf147": 1.95, "Hf144–O182": 2.18, "Hf147–N261": 2.4, "Hf166–O184": 2.54, "Hf171–O255": 2.17, "O259–N261": 1.27}, "broken_bonds_angstrom": {"Ga2–O91": 3.5, "Ga2–O195": 3.0, "Ga8–O211": 2.78, "Ga15–O182": 3.34, "Ga15–O237": 3.89, "Ga20–O218": 2.99, "In23–O212": 3.11, "In28–O132": 2.61, "In39–O181": 2.75, "Zn42–O112": 3.95, "Zn43–O69": 3.03, "Zn51–O196": 2.52, "Zn55–O63": 3.09, "Zn55–O182": 3.66, "Zn57–O237": 2.87, "Zn58–O79": 2.81, "Zn60–O82": 3.09, "Zn60–O259": 3.02, "O88–Hf163": 2.97, "O91–Hf144": 3.48, "O91–Hf147": 3.32, "O97–Hf172": 2.9, "O117–Hf164": 3.28, "O136–Hf171": 3.04, "O140–Hf179": 2.83, "Hf147–O259": 3.09, "Hf154–O217": 3.0, "Hf179–O193": 3.24}, "atoms_with_a_hole": [{"atom": "N261", "which": "added", "place": "0.3 Å into the amorphous InGa₃Zn₂O₈ from interface 1", "bonds_angstrom": {"O91": 1.207, "O259": 1.265, "Hf147": 2.401}, "bond_angles_degrees": [111, 115, 131], "iao_charge": 0.34}, {"atom": "Hf144", "which": "4.6 Å from the defect's centre", "place": "0.1 Å into the amorphous InGa₃Zn₂O₈ from interface 1", "bonds_angstrom": {"O193": 2.035, "O212": 2.044, "O237": 2.063, "O128": 2.155, "O182": 2.182, "O195": 2.208}, "iao_charge": 1.6, "Hf 4f shift, eV": {"HSE06": 0.72, "r²SCAN": 0.66, "PBEsol": 0.62}, "parts_of_PBEsol's_shift_eV": {"initial_state": 0.63, "final_state": -0.01}, "change_eV": {"HSE06": 1.2, "r²SCAN": 1.11, "PBEsol": 1.08}, "parts_of_PBEsol's_change_eV": {"initial_state": 1.13, "final_state": -0.05}}, {"atom": "In23", "which": "2.7 Å from the defect's centre", "place": "2.6 Å into the amorphous InGa₃Zn₂O₈ from interface 1", "bonds_angstrom": {"O90": 2.008, "O196": 2.048, "O79": 2.123, "O259": 2.312, "O91": 2.362, "O114": 2.424}, "iao_charge": 1.2, "In 3d shift, eV": {"HSE06": 1.01, "r²SCAN": 0.95}, "parts_of_PBEsol's_shift_eV": {"initial_state": 0.9, "final_state": -0.03}, "change_eV": {"HSE06": 0.98, "r²SCAN": 0.9}, "parts_of_PBEsol's_change_eV": {"final_state": 0.05}}, {"atom": "O91", "which": "bonded to the added N", "place": "0.5 Å into the amorphous InGa₃Zn₂O₈ from interface 1", "bonds_angstrom": {"N261": 1.207, "In23": 2.362}, "bond_angles_degrees": [95], "iao_charge": -0.25}], "near_atoms_angstrom": {"N261": [0.0, 0.0, 0.0], "O91": [-0.33, 1.15, -0.19], "O259": [-0.48, -0.84, -0.81], "Hf147": [1.84, -0.92, 1.23], "O63": [2.24, -1.03, -0.68], "O242": [0.61, -0.01, 2.59], "In23": [-1.25, 0.73, -2.33], "Zn58": [0.94, -1.99, -1.85], "O109": [0.33, -2.34, 1.74], "O137": [-2.37, 0.11, 1.8], "O114": [-3.06, -0.02, -0.91], "Hf170": [-1.12, -1.15, 2.81], "O78": [2.45, 2.02, -1.65], "O90": [0.37, 1.44, -3.29], "Zn60": [-0.95, -3.45, 0.65], "O72": [-2.29, -2.4, 1.64], "O79": [-1.37, -1.19, -3.23], "Hf144": [-0.16, 4.6, 0.21]}, "PBEsol's initial-state changes of the near atoms' lines, with no hole, eV": {"O91 1s": 4.07, "O259 1s": 3.46, "Zn58 2p": 1.06, "O109 1s": 1.24, "O114 1s": 0.61, "O78 1s": 0.5, "O90 1s": 0.55, "O79 1s": 0.49}}, {"charge": "+4", "net_spin_moment_mu_B": 1, "hirshfeld_spins_in_dft's_HSE06": {"O91": 0.26, "O259": 0.12, "N261": 0.46}, "place": "at interface 1", "new_bonds_angstrom": {"Ga15–O76": 1.9, "Ga15–O250": 2.23, "Ga21–O237": 2.02, "In23–O79": 2.15, "Zn42–O69": 1.99, "Zn55–O84": 2.04, "Zn55–O229": 2.12, "Zn57–O117": 2.07, "Zn58–O63": 2.04, "Zn60–O237": 1.89, "O64–Hf173": 2.15, "O73–Hf164": 2.39, "O89–Hf174": 2.32, "O91–N261": 1.29, "O136–Hf147": 1.97, "Hf144–O182": 2.17, "Hf147–N261": 2.36, "Hf166–O184": 2.53, "Hf170–N261": 2.61, "Hf171–O255": 2.18, "O259–N261": 1.35}, "broken_bonds_angstrom": {"Ga2–O91": 3.84, "Ga2–O195": 2.99, "Ga8–O211": 2.75, "Ga15–O182": 3.34, "Ga15–O237": 3.86, "Ga20–O218": 2.96, "In23–O114": 2.53, "In23–O212": 2.96, "In23–O259": 2.81, "In28–O132": 2.58, "In39–O181": 2.77, "Zn42–O112": 3.94, "Zn43–O69": 3.02, "Zn51–O196": 2.58, "Zn55–O63": 3.25, "Zn55–O182": 3.65, "Zn57–O237": 2.9, "Zn58–O79": 2.49, "Zn60–O82": 3.0, "O64–Hf180": 2.87, "O88–Hf163": 3.03, "O91–Hf144": 3.99, "O91–Hf147": 3.01, "O97–Hf172": 3.0, "O117–Hf164": 3.28, "O136–Hf171": 3.17, "O140–Hf179": 2.91, "Hf147–O259": 3.1, "Hf154–O217": 3.03, "Hf179–O193": 3.22}, "atoms_with_a_hole": [{"atom": "N261", "which": "added", "place": "at interface 1", "bonds_angstrom": {"O91": 1.293, "O259": 1.35, "Hf147": 2.359, "Hf170": 2.614}, "iao_charge": 0.09}, {"atom": "Hf144", "which": "5.2 Å from the defect's centre", "place": "at interface 1", "bonds_angstrom": {"O193": 2.036, "O237": 2.049, "O212": 2.06, "O128": 2.159, "O182": 2.17, "O195": 2.22}, "iao_charge": 1.6, "Hf 4f shift, eV": {"HSE06": 0.6, "r²SCAN": 0.56, "PBEsol": 0.52}, "parts_of_PBEsol's_shift_eV": {"initial_state": 0.53, "final_state": -0.01}, "change_eV": {"HSE06": 1.08, "r²SCAN": 1.01}, "parts_of_PBEsol's_change_eV": {"initial_state": 1.02, "final_state": -0.03}}, {"atom": "In23", "which": "2.9 Å from the defect's centre", "place": "2.5 Å into the amorphous InGa₃Zn₂O₈ from interface 1", "bonds_angstrom": {"O90": 2.018, "O196": 2.071, "O91": 2.112, "O79": 2.155}, "iao_charge": 1.21, "In 3d shift, eV": {"HSE06": 0.8, "r²SCAN": 0.78, "PBEsol": 0.74}, "parts_of_PBEsol's_shift_eV": {"initial_state": 0.81, "final_state": -0.07}, "change_eV": {"r²SCAN": 0.73, "PBEsol": 0.75}, "parts_of_PBEsol's_change_eV": {"initial_state": 0.73, "final_state": 0.02}}, {"atom": "O91", "which": "bonded to the added N", "place": "0.5 Å into the amorphous InGa₃Zn₂O₈ from interface 1", "bonds_angstrom": {"N261": 1.293, "In23": 2.112}, "bond_angles_degrees": [114], "iao_charge": -0.41, "O 1s shift, eV": {"HSE06": 2.1}, "change_eV": {"HSE06": 3.09}}], "near_atoms_angstrom": {"N261": [0.0, 0.0, 0.0], "O91": [-0.02, 1.2, -0.49], "O259": [-0.3, -0.97], "Hf147": [2.15, -0.36], "O109": [0.78, -1.85, 1.56], "O242": [1.01, 0.58, 2.32], "Hf170": [-0.71, -0.6, 2.44], "O63": [2.48, -0.4, -1.02], "O137": [-2.12, 0.63, 1.61], "Zn60": [-0.52, -2.74, 0.18], "Zn58": [1.13, -1.33, -2.24], "In23": [-0.71, 1.31, -2.48], "O114": [-2.7, 0.49, -1.14], "O72": [-1.9, -1.89, 1.37], "Hf161": [-3.29, -0.76, 0.47], "O79": [-0.9, -0.6, -3.47], "Ga33": [-2.54, -0.91, -2.53], "Hf144": [0.22, 5.16, -0.08]}, "PBEsol's initial-state changes of the near atoms' lines, with no hole, eV": {"O91 1s": 2.82, "O259 1s": 2.44, "Hf147 4f": 0.62, "O242 1s": 0.5, "Hf170 4f": 0.71, "O63 1s": 0.62, "O137 1s": 0.56, "Zn60 2p": 0.33, "Zn58 2p": 0.59, "In23 3d": 0.73, "O114 1s": 0.43, "O72 1s": 0.2, "Hf161 4f": 0.08, "O79 1s": 0.57, "Ga33 2p": 0.68}}, {"charge": "+3", "net_spin_moment_mu_B": 2, "hirshfeld_spins_in_dft's_HSE06": {"O91": 0.65, "N261": 1.01}, "Fermi levels at which our DFT code's HSE06 has it lowest of the charges that stayed at the defect, in eV over the valence edge of amorphous InGa₃Zn₂O₈ where that layer comes nearest, in a gap of 2.86 eV": [2.32, 2.86], "place": "0.1 Å into the amorphous HfO₂ from interface 1", "new_bonds_angstrom": {"Ga15–O76": 1.92, "Ga15–O250": 2.1, "Ga21–O237": 2.0, "In23–O79": 2.32, "In23–N261": 2.3, "In28–O257": 2.38, "Zn42–O69": 1.96, "Zn48–O249": 2.23, "Zn55–O229": 2.1, "Zn57–O117": 2.09, "Zn60–O213": 2.28, "Zn60–O237": 1.92, "O64–Hf173": 2.22, "O73–Hf164": 2.38, "O91–N261": 1.23, "O136–Hf147": 2.1, "Hf144–O182": 2.1, "Hf166–O184": 2.8, "Hf171–O255": 2.48, "Hf178–N261": 2.59}, "broken_bonds_angstrom": {"Ga2–O91": 3.3, "Ga2–O195": 2.67, "Ga2–O249": 2.54, "Ga5–O250": 2.51, "Ga8–O211": 2.9, "Ga15–O182": 3.24, "Ga15–O237": 3.97, "Ga20–O218": 3.02, "In23–O91": 2.86, "In23–O212": 3.19, "In28–O132": 2.65, "In39–O181": 2.75, "Zn42–O112": 4.04, "Zn43–O69": 2.96, "Zn55–O182": 3.32, "Zn57–O237": 2.86, "Zn60–O82": 3.18, "O64–Hf180": 2.92, "O91–Hf144": 3.72, "O117–Hf164": 3.22, "Hf179–O193": 3.28}, "atoms_with_a_hole": [{"atom": "N261", "which": "added", "place": "0.1 Å into the amorphous HfO₂ from interface 1", "bonds_angstrom": {"O91": 1.229, "In23": 2.302, "Hf178": 2.593}, "bond_angles_degrees": [104, 124, 130], "iao_charge": -0.16}, {"atom": "Hf144", "which": "3.4 Å from the defect's centre", "place": "at interface 1", "bonds_angstrom": {"O237": 2.035, "O193": 2.042, "O212": 2.081, "O182": 2.1, "O128": 2.189, "O195": 2.242}, "iao_charge": 1.6, "Hf 4f shift, eV": {"HSE06": 0.38, "r²SCAN": 0.34, "PBEsol": 0.31}, "parts_of_PBEsol's_shift_eV": {"initial_state": 0.34, "final_state": -0.03}, "change_eV": {"r²SCAN": 0.79, "PBEsol": 0.78}, "parts_of_PBEsol's_change_eV": {"final_state": -0.05}}, {"atom": "In23", "which": "bonded to the added N", "place": "2.0 Å into the amorphous InGa₃Zn₂O₈ from interface 1", "bonds_angstrom": {"O90": 2.064, "O196": 2.235, "O114": 2.238, "O259": 2.299, "N261": 2.302, "O79": 2.319}, "iao_charge": 1.16, "In 3d shift, eV": {"HSE06": 0.64, "r²SCAN": 0.59}, "change_eV": {"HSE06": 0.61, "r²SCAN": 0.54}}, {"atom": "O91", "which": "bonded to the added N", "place": "0.1 Å into the amorphous HfO₂ from interface 1", "bonds_angstrom": {"N261": 1.229, "Hf147": 2.345}, "bond_angles_degrees": [115], "iao_charge": -0.22}], "near_atoms_angstrom": {"N261": [0.0, 0.0, 0.0], "O91": [1.21, -0.23, 0.07], "In23": [-0.61, -2.05], "Hf178": [-1.68, 0.63], "O259": [0.21, -2.64, -0.84], "O193": [-1.17, 2.37, 0.94], "O242": [0.66, -1.62, 2.25], "O212": [0.12, 2.23, -1.78], "O137": [-2.24, -1.31, 1.51], "Hf147": [1.77, -2.42, 0.7], "O128": [1.43, 2.29, 1.48], "O114": [-2.57, -1.5, -1.19], "O97": [0.07, 0.63, 3.16], "O90": [-0.05, -3.29], "Hf144": [0.3, 3.38, -0.05], "Ga2": [1.66, 1.49, -2.71], "O78": [3.08, 0.54, -2.0]}, "PBEsol's initial-state changes of the near atoms' lines, with no hole, eV": {"O91 1s": 3.2, "In23 3d": 0.62, "Hf178 4f": 0.52, "O259 1s": 0.53, "O193 1s": 0.37, "O242 1s": 0.17, "O212 1s": 0.41, "O137 1s": 0.42, "Hf147 4f": 0.62, "O128 1s": -0.11, "O114 1s": 0.53, "O97 1s": 0.58, "O90 1s": 0.37, "Ga2 2p": 0.4, "O78 1s": 0.29}}], "agreement_of_the_functionals_on_the_changes": {"margin": 0.1, "all methods": {"on_each_atom's_sign": {"agree": 6, "disagree": 0}, "on_each_pair's_order": {"agree": 11, "disagree": 0, "too_close_to_tell": 4}}, "r²SCAN against HSE06": {"on_each_atom's_sign": {"agree": 6, "disagree": 0}, "on_each_pair's_order": {"agree": 12, "disagree": 0, "too_close_to_tell": 3}, "mean_difference": -0.0717, "mean_absolute_difference_as_percent_of_the_mean_size": 7.8, "mean_absolute_difference_in_changes_between_atoms_as_percent_of_their_mean_size": 7.3}, "PBEsol against HSE06": {"on_each_atom's_sign": {"agree": 5, "disagree": 0}, "on_each_pair's_order": {"agree": 6, "disagree": 0, "too_close_to_tell": 4}, "mean_difference": -0.086, "mean_absolute_difference_as_percent_of_the_mean_size": 8.8, "mean_absolute_difference_in_changes_between_atoms_as_percent_of_their_mean_size": 20.6}}, "median minutes for one hole on 32 CPUs, with each functional starting from the last one's orbitals": {"PBEsol": 15.2, "r²SCAN": 10.3, "HSE06": 104.4}, "run_times": ["single points of the ground state in VASP, in PBEsol, then r²SCAN, then HSE06, 4 runs (260 atoms): 6,792 to 12,615 s each on 32 vCPUs (AMD EPYC).", "single points with a core hole in VASP, in PBEsol, then r²SCAN, then HSE06, 22 runs (260 atoms): 5,247 to 13,995 s each on 32 vCPUs (AMD EPYC, Intel Xeon).", "single points with a core hole in VASP, in PBEsol, then r²SCAN, 6 runs (260 atoms): 2,384 to 5,746 s each on 32 vCPUs (AMD EPYC, Intel Xeon)."]}